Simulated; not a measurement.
{"formula": "C18H34B2FeN2", "space_group": "P-1", "property": "electric field gradients and quadrupole couplings", "method": {"name": "r²SCAN+rVV10", "program": "dft", "known_error": "In our tests on 74 crystals, 83 quadrupole couplings of various elements lay typically 10% from the measured ones, and within 25% four times in five, though small ones can be far off."}, "notes": ["The gradients are for atoms at rest. Vzz is the tensor's principal value of largest size. A coupling is the size of eQVzz/h, for the isotope's tabulated quadrupole moment Q (Stone, IAEA, INDC(NDS)-0833, 2021). A site's number counts its element's sites in the structure's order.", "Our tests had no ²H, and no ¹⁴N in a molecule. Where water or a CH₃, NH₃ or NH₄ group turns, a measured coupling is an average, and can be far smaller.", "The remaining notes are on the crystal's structure and ground state.", "In a crystal of molecules, the gap in r²SCAN+rVV10 was typically 35 to 45% narrower than by G₀W₀ in our tests."], "caution": "Some of these results are doubtful; see the notes after them.", "structure": {"cell": {"a": 5.746, "b": 9.312, "c": 9.466, "alpha": 112.3, "beta": 98.38, "gamma": 93.77}, "sites": [["N", "2i", 0.2078, 0.2759, 0.5347], ["H", "2i", 0.0433, 0.7175, 0.3188], ["H", "2i", 0.0272, 0.301, 1.0068], ["H", "2i", 0.0912, 0.606, 0.4354], ["H", "2i", 0.1533, 0.8135, 0.5229], ["H", "2i", 0.117, 0.3567, 0.3356], ["H", "2i", 0.2009, 0.0358, 0.4792], ["H", "2i", 0.2401, 0.4839, 0.8538], ["H", "2i", 0.2821, 0.5176, 0.6064], ["H", "2i", 0.3154, 0.8616, 0.8054], ["H", "2i", 0.3293, 0.9181, 0.1919], ["H", "2i", 0.2859, 0.1527, 0.6816], ["H", "2i", 0.413, 0.2516, 0.3398], ["H", "2i", 0.4266, 0.162, 1.0045], ["H", "2i", 0.4911, 0.3822, 0.8402], ["H", "2i", 0.487, 0.1458, 0.5521], ["H", "2i", 0.5208, 0.5797, 0.8636], ["H", "2i", 0.4686, 0.5824, 0.4074], ["Fe", "1a", 0, 0, 0], ["B", "2i", 0.2043, 0.2463, 0.3507], ["C", "2i", 0.0364, 0.7146, 0.4324], ["C", "2i", 0.0432, 0.1816, 0.934], ["C", "2i", 0.055, 0.082, 0.2379], ["C", "2i", 0.1447, 0.9349, 0.1711], ["C", "2i", 0.1938, 0.9482, 0.8285], ["C", "2i", 0.2543, 0.1084, 0.9337], ["C", "2i", 0.3019, 0.1442, 0.5655], ["C", "2i", 0.3635, 0.4266, 0.6339], ["C", "2i", 0.404, 0.4686, 0.8074]], "relaxed_in": "r²SCAN+rVV10", "starting_structure": "a measured one from the Crystallography Open Database"}, "values": {"sites": {"N": {"Vzz_1e21_V_per_m2": -5.35, "asymmetry": 0.08, "isotope": "14N", "quadrupole_coupling_size_MHz": 2.65, "highest_NQR_line_MHz": 2.03}, "H1": {"Vzz_1e21_V_per_m2": 2.69, "asymmetry": 0.07, "isotope": "2H", "quadrupole_coupling_size_MHz": 0.186, "highest_NQR_line_MHz": 0.143}, "H2": {"Vzz_1e21_V_per_m2": 3.0, "asymmetry": 0.07, "isotope": "2H", "quadrupole_coupling_size_MHz": 0.208, "highest_NQR_line_MHz": 0.159}, "H3": {"Vzz_1e21_V_per_m2": 2.73, "asymmetry": 0.08, "isotope": "2H", "quadrupole_coupling_size_MHz": 0.189, "highest_NQR_line_MHz": 0.146}, "H4": {"Vzz_1e21_V_per_m2": 2.75, "asymmetry": 0.07, "isotope": "2H", "quadrupole_coupling_size_MHz": 0.19, "highest_NQR_line_MHz": 0.146}, "H5": {"Vzz_1e21_V_per_m2": 1.81, "asymmetry": 0.07, "isotope": "2H", "quadrupole_coupling_size_MHz": 0.125, "highest_NQR_line_MHz": 0.096}, "H6": {"Vzz_1e21_V_per_m2": 2.77, "asymmetry": 0.07, "isotope": "2H", "quadrupole_coupling_size_MHz": 0.191, "highest_NQR_line_MHz": 0.147}, "H7": {"Vzz_1e21_V_per_m2": 2.83, "asymmetry": 0.03, "isotope": "2H", "quadrupole_coupling_size_MHz": 0.195, "highest_NQR_line_MHz": 0.148}, "H8": {"Vzz_1e21_V_per_m2": 2.73, "asymmetry": 0.06, "isotope": "2H", "quadrupole_coupling_size_MHz": 0.189, "highest_NQR_line_MHz": 0.144}, "H9": {"Vzz_1e21_V_per_m2": 2.94, "asymmetry": 0.06, "isotope": "2H", "quadrupole_coupling_size_MHz": 0.203, "highest_NQR_line_MHz": 0.155}, "H10": {"Vzz_1e21_V_per_m2": 2.97, "asymmetry": 0.06, "isotope": "2H", "quadrupole_coupling_size_MHz": 0.205, "highest_NQR_line_MHz": 0.157}, "H11": {"Vzz_1e21_V_per_m2": 2.68, "asymmetry": 0.07, "isotope": "2H", "quadrupole_coupling_size_MHz": 0.185, "highest_NQR_line_MHz": 0.142}, "H12": {"Vzz_1e21_V_per_m2": 1.81, "asymmetry": 0.07, "isotope": "2H", "quadrupole_coupling_size_MHz": 0.125, "highest_NQR_line_MHz": 0.096}, "H13": {"Vzz_1e21_V_per_m2": 3.0, "asymmetry": 0.06, "isotope": "2H", "quadrupole_coupling_size_MHz": 0.207, "highest_NQR_line_MHz": 0.158}, "H14": {"Vzz_1e21_V_per_m2": 2.81, "asymmetry": 0.03, "isotope": "2H", "quadrupole_coupling_size_MHz": 0.194, "highest_NQR_line_MHz": 0.147}, "H15": {"Vzz_1e21_V_per_m2": 2.8, "asymmetry": 0.07, "isotope": "2H", "quadrupole_coupling_size_MHz": 0.194, "highest_NQR_line_MHz": 0.149}, "H16": {"Vzz_1e21_V_per_m2": 2.81, "asymmetry": 0.02, "isotope": "2H", "quadrupole_coupling_size_MHz": 0.195, "highest_NQR_line_MHz": 0.147}, "H17": {"Vzz_1e21_V_per_m2": 2.76, "asymmetry": 0.05, "isotope": "2H", "quadrupole_coupling_size_MHz": 0.191, "highest_NQR_line_MHz": 0.145}, "Fe": {"Vzz_1e21_V_per_m2": 11.7, "asymmetry": 0.05}, "B": {"Vzz_1e21_V_per_m2": 1.96, "asymmetry": 0.07, "Vzz_axis": "towards a neighbouring N", "isotope": "11B", "quadrupole_coupling_size_MHz": 1.93, "highest_NQR_line_MHz": 0.963}, "C1": {"Vzz_1e21_V_per_m2": 3.21, "asymmetry": 0.06}, "C2": {"Vzz_1e21_V_per_m2": 1.65, "asymmetry": 0.1}, "C3": {"Vzz_1e21_V_per_m2": 2.82, "asymmetry": 0.98}, "C4": {"Vzz_1e21_V_per_m2": 1.78, "asymmetry": 0.24}, "C5": {"Vzz_1e21_V_per_m2": 1.88, "asymmetry": 0.24}, "C6": {"Vzz_1e21_V_per_m2": 1.71, "asymmetry": 0.2}, "C7": {"Vzz_1e21_V_per_m2": 3.18, "asymmetry": 0.12}, "C8": {"Vzz_1e21_V_per_m2": 3.31, "asymmetry": 0.26}, "C9": {"Vzz_1e21_V_per_m2": 0.56, "asymmetry": 0.32}}}, "ground_state": {"method": "r²SCAN+rVV10", "program": "dft", "energy_above_hull_meV_per_atom": 188, "magnetic_order": "none"}, "notes_on_the_results": {"notes": ["By Löwdin's projections, B's p orbital along the axis of Vzz holds 0.57 electrons, and the two across it 0.92 each on average. These counts move charge from anions to cations, so they compare only between sites with like neighbours, and to about 0.03 electron. In our tests such counts followed large changes of a gradient, but not always those of about 10%.", "Where the asymmetry is near 1, Vzz's sign and axis say little.", "The remaining notes are on the crystal's structure and ground state.", "Its volume ends 6% smaller than in the measured structure from which it began. The calculation leaves out thermal and zero-point expansion."]}, "run_times": {"this_property": ["r²SCAN+rVV10 single point with electric field gradients (57 atoms, 96 k-points): 23 s on 16 vCPUs (Intel Xeon).", "r²SCAN+rVV10 single point (57 atoms, 96 k-points): 25 s on 16 vCPUs (AMD EPYC).", "Together these used 13 vCPU-minutes."]}}